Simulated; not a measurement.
{"formula": "YAl8", "space_group": "I4/mmm", "property": "relaxed structure and formation energy", "method": {"name": "r²SCAN", "program": "dft", "known_error": "On alloys and other crystals with few anions or none in our tests, it missed measured formation enthalpies by 0.05 eV per atom and volumes by 1.5% on average. Its competing phases and elements may have used any of our builds. Put on one zero, their energies agreed within 0.13 meV per atom in nine of ten, but about one magnetic run in fifty ended in another state."}, "notes": ["A learned potential took the relaxation's first steps, and DFT finished it. No distortion of lower symmetry was looked for, except any that an order of spins or orbitals brings, so the crystal may be unstable against one.", "The hull is built from a list of measured and predicted phases of these elements, in the same method. Most of those were relaxed by a learned potential and then loosely by DFT, which in a few left the potential's cell as it was.", "In our tests the cohesive energies of 22 transition metals missed by 0.4 eV per atom on average, and a compound carries its elements' errors in proportion.", "The states at the Fermi level are averaged over about 0.1 eV.", "A label such as Al1 counts that element's sites, in the structure's order.", "The formation energy is relative to hcp Y (ferromagnetic in r²SCAN, unlike the real metal; the moments lower that metal by about 40 meV per Y atom) and fcc Al.", "Our list of phases has no other structure of this formula, so none was compared."], "values": {"formation_energy_eV_per_atom": -0.085, "energy_above_hull_meV_per_atom": 123, "cohesive_energy_eV_per_atom": 3.74, "band_gap_eV": 0.0, "states_at_fermi_level_per_eV_per_atom": 0.41, "unenhanced_sommerfeld_coefficient_mJ_per_K2_per_mol_of_atoms": 0.96, "density_g_per_cm3": 3.17, "volume_Å3_per_atom": 17.75, "magnetic_order": "none", "dimensions_of_bonding": 3, "is_polar": false, "nearest_neighbours_Å": {"Al–Al": 2.73, "Y–Al": 3.02}, "neighbours": {"Y": "12 Al (4 at 3.02 and 8 at 3.04 Å) [cuboctahedron]", "Al1": "10 Al at 2.73 to 3.13 Å and 2 Y at 3.04 Å [cuboctahedron]", "Al2": "11 Al (1 at 2.73, 6 at 2.83 and 4 at 2.98 Å) and 1 Y at 3.02 Å [cuboctahedron]"}, "lowest_mixture_of_other_formulas": [{"formula": "Al", "share_of_atoms": 0.556}, {"formula": "YAl3", "space_group": "P6_3/mmc", "share_of_atoms": 0.444, "formation_energy_eV_per_atom": -0.468, "structure_is_from": "the Materials Project"}], "energy_above_that_mixture_meV_per_atom": 123}, "structure": {"cell": {"a": 8.776, "c": 4.149}, "sites": [["Y", "2a", 0, 0, 0], ["Al", "8h", 0.3214, 0.3214, 0], ["Al", "8i", 0.3445, 0, 0]], "relaxed_in": "r²SCAN", "before_relaxation": {"source": "a calculated one from the Alexandria database", "space_group": "I4/mmm", "cell": {"a": 8.914, "c": 4.134}, "sites": [["Y", "2a", 0, 0, 0], ["Al", "8h", 0.3216, 0.3216, 0], ["Al", "8i", 0.345, 0, 0]]}}, "notes_on_the_results": {"notes": ["No moments survive from a start with parallel spins."]}, "run_times": {"relaxation_and_ground_state": ["The learned potential PET-MAD, first guess at the structure, which DFT may not use (9 atoms): 14 s on 4 vCPUs (AMD EPYC).", "r²SCAN single point, 4 runs (9 atoms): from 6 s (192 k-points, light settings) to 13 s (648 k-points) on 4 vCPUs (Intel Xeon), summing to 40 s.", "r²SCAN relaxation, 2 runs (9 atoms, 5 steps): 7 s (320 k-points) and 7 s (648 k-points) on 16 vCPUs (Intel Xeon).", "r²SCAN single point with band energies (9 atoms, 320 k-points, bands at 145 k-points): 5 s on 16 vCPUs (Intel Xeon).", "Together these used 8.7 vCPU-minutes."]}}